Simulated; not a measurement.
{"formula": "Sc3Hf2NbN6", "space_group": "C2/m", "property": "Bader charges", "method": {"name": "r²SCAN, with Bader's analysis of the density", "program": "our DFT code", "known_error": "In our tests on over 100 crystals, our DFT code's and VASP's mean charges of an element differed by 0.01 e in the median, and by about 0.3 e at most, in perchlorates, where our DFT code's match a calculation with all the electrons."}, "notes": ["A Bader charge is not an oxidation state: in a salt it's usually smaller, and in an alloy it also counts how the atoms share the space.", "Our own script averages the atoms' charges, and gives any maximum of the density on a bond between two like atoms of a non-metal or metalloid to those atoms.", "Electrons between the atoms, as in an electride, count as an atom's unless the density has a maximum there.", "The values leave out spin–orbit coupling."], "structure": {"cell": {"a": 5.484, "b": 9.498, "c": 5.514, "beta": 109.43}, "sites": [["Sc", "2a", 0, 0, 0], ["Sc", "4g", 0, 0.3341, 0], ["Hf", "4h", 0, 0.167, 0.5], ["Nb", "2d", 0, 0.5, 0.5], ["N", "4i", 0.2452, 0, 0.7489], ["N", "8j", 0.2493, 0.1686, 0.2535]], "relaxed_in": "r²SCAN", "starting_structure": "a calculated one from the Alexandria database"}, "values": {"mean_charges_e": {"Sc": 1.79, "Hf": 2.19, "Nb": 1.78, "N": -1.92}, "mean_basin_volumes_Å3": {"Sc": 8.7, "Hf": 10.6, "Nb": 11.9, "N": 12.7}}, "ground_state": {"method": "r²SCAN", "program": "our DFT code", "energy_above_hull_meV_per_atom": 48, "magnetic_order": "none"}, "run_times": {"this_property": ["Our DFT code, r²SCAN single point with Bader charges (12 atoms, 800 k-points): 15 s on 16 vCPUs (AMD EPYC)."]}}